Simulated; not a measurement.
{"molecule": "AuF3", "what": "The cross section and rate for the ionisation of gold trifluoride by electrons, with its polarisability, in the gas", "formula": "AuF3", "about": "Each species is calculated as one molecule in vacuum, in its lowest form found. Molecules are chosen to fill series, and some have never been made.", "series": ["The ions of MF3, in the gas", "The ions of AuX3, in the gas", "The ions of AuFₙ, in the gas"], "method": {"structure": "The lowest form found of the neutral, a singlet, from starts that the learned potential OrbMol-v2 proposed. It was relaxed in ωB97X-D3(BJ), in PySCF.", "cross_section": "The binary-encounter-Bethe (BEB) model of Kim and Rudd (Phys. Rev. A 50, 3954), a formula with no fitted constant, on the binding and kinetic energies of Hartree–Fock orbitals from PySCF 2.15.1. Those are in def2-TZVP. The level with the largest share (100%) of the orbital that ωB97X-D3(BJ)'s ion lacks is moved to ωB97M-V's vertical ionisation energy, as is any that lies above that, and the others keep Hartree–Fock's energies, which are often too deep. The rates depend strongly on those levels, so they're rougher than the peak. It's the total over all the ions that a collision gives, but leaves out excitation followed by autoionisation. Orbitals of like energies are listed together. Atoms beyond Ne have that basis uncontracted, and SBKJC core potentials, after Huo and Kim (Chem. Phys. Lett. 319, 576). Ionisation from those cores is left out.", "on_G₀W₀'s_levels": "The same sum, on ωB97X-D3(BJ)'s orbitals in that basis, with their binding energies from PySCF's G₀W₀ (density-fitted, by analytic continuation), and with no level moved. Each estimates a band of the photoelectron spectrum, without spin–orbit coupling, though beyond about 20 eV a real band often breaks up into satellites. Levels that DFT puts deeper than 40 eV only keep DFT's energies, and are marked so. A level's make-up is Löwdin's, in the free atoms' orbitals.", "dipole_and_polarisability": "ωB97M-V without its VV10 term, in PySCF, with all electrons in x2c-TZVPPall and diffuse functions. The polarisability is the electronic part alone, from the dipole in small static fields."}, "checks_against_measurements": ["On 1 measured peak cross section of a transition metal's compound, BEB on Hartree–Fock's levels is off by 0.30 Å² (2.0%), but that is too few to judge. BEB on G₀W₀'s levels is off by 9.7%.", "The rates, and the cross sections away from the peak, aren't checked.", "On 23 measured first photoelectron bands of transition metals' compounds (mostly closed shells), G₀W₀ is off by a mean of 0.25 eV (2.6%) and at most 0.7 eV, which passes the limit of 5% that was set beforehand. Their deeper levels aren't checked.", "On 16 measured polarisabilities (of hydrides, halides, three metallocenes and OsO4), ωB97M-V is off by a mean of 0.31 Å³ (3.6%), which passes the limit of 6% that was set beforehand, as do its trends. It had no case like this one, so this counts as unchecked."], "vertical_ionisation_energy_eV": {"ωB97M-V": 12.91, "PBE0-D3(BJ)": 12.57, "r²SCAN-D4": 12.14, "B2GP-PLYP-D3(BJ)": 12.64, "CCSD(T)": 12.81}, "Hartree–Fock_orbitals_[binding_eV,kinetic_eV,electrons]": [[15.4, 91.2, 4, "moved to the ionisation energy"], [15.8, 69.1, 2], [16.5, 85.8, 4], [17.5, 83.6, 6], [19.7, 74.1, 4], [20.1, 72.6, 4], [21.3, 69.8, 2], [41.9, 105.4, 4], [42.6, 105.9, 2], [81.5, 68.5, 6], [134.4, 52.6, 2], [715.4, 1013.5, 6]], "BEB_cross_section_Å²": {"15 eV": 0.152, "20 eV": 0.934, "30 eV": 3.28, "50 eV": 5.84, "70 eV": 6.93, "100 eV": 7.45, "200 eV": 6.91, "500 eV": 4.61, "1000 eV": 2.95}, "its_peak": {"eV": 114, "Å²": 7.5}, "BEB_rate_coefficient_for_Maxwellian_electrons_m³_per_s": {"kT = 2 eV": {"value": 2.5e-17, "with_the_methods'_highest_and_lowest_ionisation_energies": [2.5e-17, 3.6e-17]}, "kT = 3 eV": {"value": 3.6e-16, "with_the_methods'_highest_and_lowest_ionisation_energies": [3.6e-16, 4.5e-16]}, "kT = 5 eV": {"value": 3.9e-15, "with_the_methods'_highest_and_lowest_ionisation_energies": [3.9e-15, 4.4e-15]}, "kT = 10 eV": {"value": 3.1e-14, "with_the_methods'_highest_and_lowest_ionisation_energies": [3.1e-14, 3.3e-14]}}, "on_G₀W₀'s_levels": {"G₀W₀_levels_[binding_eV,kinetic_eV,electrons,make-up]": [[13.0, 92.5, 4, "69% F 2p, 31% Au 5d"], [14.1, 88.8, 2, "66% F 2p, 33% Au 5d"], [14.2, 67.5, 2, "57% Au 5d, 27% F 2p"], [14.7, 85.4, 4, "96% F 2p"], [14.9, 82.0, 2, "93% F 2p"], [15.3, 85.6, 2, "96% F 2p"], [17.0, 70.2, 4, "64% Au 5d, 36% F 2p"], [17.6, 76.7, 2, "59% F 2p, 34% Au 5d"], [18.0, 67.7, 2, "66% Au 5d, 34% F 2p"], [18.3, 77.8, 2, "54% F 2p, 39% Au 5d"], [35.8, 106.2, 4, "94% F 2s"], [36.6, 107.0, 2, "93% F 2s"], [72.1, 69.0, 6, "99% Au 5p", "DFT's"], [120.8, 53.9, 2, "99% Au 5s", "DFT's"], [673.9, 1012.9, 6, "100% F 1s", "DFT's"]], "BEB_cross_section_Å²": {"15 eV": 0.216, "20 eV": 1.71, "30 eV": 4.51, "50 eV": 7.35, "70 eV": 8.47, "100 eV": 8.96, "200 eV": 8.12, "500 eV": 5.34, "1000 eV": 3.39}, "its_peak": {"eV": 107, "Å²": 8.97}, "BEB_rate_coefficient_for_Maxwellian_electrons_m³_per_s": {"kT = 2 eV": 4.2e-17, "kT = 3 eV": 6e-16, "kT = 5 eV": 6e-15, "kT = 10 eV": 4.3e-14}, "agreement": "Its first level, at 12.95 eV, is 1% below ωB97M-V's vertical ionisation energy without its spin–orbit shift. Its peak is 20% above that on Hartree–Fock's levels, and its rate at kT = 3 eV is 65% above theirs."}, "in_ωB97M-V": {"dipole_moment_D": 2.31, "mean_polarisability_Å³": 5.51}, "atoms_in_ωB97X-D3(BJ)_Å": "Au 0.000 0.000 0.000; F -0.259 -1.826 0.425; F -1.829 0.400 0.049; F 0.507 1.772 -0.433", "run_times": ["ωB97X-D3(BJ) relaxations of a neutral species, with its vibrations, and its single points in four functionals and with spin–orbit coupling, and its ions at that structure, its Hartree–Fock orbitals and its dipole in small fields, in PySCF (4 atoms): 905 s on 4 vCPUs (AMD EPYC).", "a repeat of a neutral's Hartree–Fock orbitals, in PySCF (4 atoms): 12 s on 16 vCPUs (AMD EPYC).", "ωB97X-D3(BJ) single points of a neutral and its cation, with the neutral's Hartree–Fock orbitals and G0W0 levels, in PySCF (4 atoms): 33 s on 4 vCPUs (Intel Xeon)."]}